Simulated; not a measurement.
{"formula": "Mg2ZnO3", "space_group": "P-3m1", "property": "point defect", "of": {"defect": "interstitial H"}, "method": {"name": "DD-RSH-CAM supercell at one k-point, with the atoms held where r²SCAN left them after a search in PBEsol, and corrected for its size", "program": "VASP 6.6.1, with our DFT code for the band gap and the permittivities, and pydefect 0.10.1 for the correction", "known_error": "This sort of defect wasn't checked systematically, but donors' levels deeper than 0.1 eV were 0.4 eV from measured ones on average, and anion vacancies' 0.2 eV."}, "notes": ["Charges from +1 to −1 were calculated, in a supercell of 96 atoms whose images lie 10.4 Å apart. There, at one mean-value k-point, away from Γ, VASP relaxed twelve defect structures with PBEsol, and then, with r²SCAN, the best at each charge that the defect held. A relaxation stops, often at its first step in the second functional, once it is predicted to gain under 4 meV more in the first or 8 meV in the second, and that gain is counted. One that runs out of steps may have up to 50 meV left. The size correction (after Kumagai and Oba) uses a static permittivity of 12.3 to 14.2 by axis.", "VASP then ran DD-RSH-CAM on four of the defect's structures and on the perfect cell, with the atoms held. Those are the states that were stable in r²SCAN or might become so, and the hybrid hasn't tested any other charge. The valence-band top is the perfect cell's highest level, moved by r²SCAN's step from its k-point to the true top, and the gap of 6.7 eV is DD-RSH-CAM's by our DFT code. DD-RSH-CAM's share of exact exchange falls from 100% at short range to 29% at long range, which is the inverse of the crystal's electronic permittivity, and is half way between at 0.3 Å.", "Only its likeliest places were calculated, so a lower one may have been missed. Only the nearest neighbours are listed, so longer bonds may be left out.", "In our tests on nine oxides of Zn, Cd or main-group metals, DD-RSH-CAM's gap was always wider than the measured one, by 0.7 eV on average. So this gap may be too wide, and levels may lie nearer one edge or both than is given.", "The remaining notes are on the crystal's structure and ground state.", "The gap in r²SCAN is typically 20 to 30% too narrow, by our tests."], "caution": "Some of these results are doubtful; see the notes after them.", "values": {"host_band_gap_eV": 6.71, "stable_charges": [1, -1], "transition_levels": [{"charges": "+1/-1", "above_valence_band_eV": 5.62, "below_conduction_band_eV": 1.09}]}, "structure": {"cell": {"a": 2.991, "c": 7.307}, "sites": [["Mg", "2d", "1/3", "2/3", 0.3341], ["Zn", "1a", 0, 0, 0], ["O", "1b", 0, 0, 0.5], ["O", "2d", "1/3", "2/3", 0.8283]], "relaxed_in": "r²SCAN", "starting_structure": "a calculated one from the Materials Project"}, "ground_state": {"method": "r²SCAN", "program": "our DFT code", "energy_above_hull_meV_per_atom": 34, "magnetic_order": "none"}, "notes_on_the_results": {"notes": ["As the Fermi level rises through the gap, the defect's charge goes from +1 to −1. (+1/−1) lies 5.62 eV above the valence-band top and 1.09 eV below the conduction-band bottom. It takes more than one electron at once (negative U), and there the charge 0 lies 0.62 eV higher.", "Counting from the valence-band top, the study from r²SCAN's energies, in HSE06's gap of 5.0 eV, has (+1/0) at 4.29 eV; (0/−1) at 4.42 eV. That puts (+1/0) 0.67 eV and (0/−1) 0.55 eV below HSE06's conduction-band bottom. That study's energy at a charge of 0 isn't plain r²SCAN's, whose self-interaction tends to spread a carrier. The trapped electron's energy is taken from its orbital, as calculated in the same structure without that carrier. Not all of that study's levels are settled.", "At a charge of +1, it has 1 O at 0.97 Å. At a charge of −1, it has 3 Zn at 1.68 to 1.73 Å and 1 Mg at 1.96 Å.", "With self-interaction taken out, the study in r²SCAN traps an electron 0.67 eV from the conduction-band bottom, at a charge of 0. Methods can differ by half an eV or more on such a carrier, even on one structure.", "The remaining notes are on the crystal's structure and ground state.", "Learned potentials relaxed some other structures of this formula and put them higher, and DFT didn't calculate them, so one may still be lower."]}, "run_times": {"this_property": ["Our DFT code, r²SCAN DFPT permittivity and Born charges with their ground state (6 atoms, 243 k-points, further k-points of its own for the field's response): 9 s on 4 vCPUs (AMD EPYC).", "Our DFT code, RPA@r²SCAN dielectric matrix at one q-point with its ground state (6 atoms, 9 k-points, 508 empty bands, 150 eV screening cutoff): 5 s on 4 vCPUs (AMD EPYC).", "Our DFT code, DD-RSH-CAM single point (6 atoms, 147 k-points): 8 s on 16 vCPUs (Intel Xeon).", "Our DFT code, DD-RSH-CAM's screened stand-in single point with band energies (6 atoms, 147 k-points, bands at 3 k-points): 26 s on 16 vCPUs (AMD EPYC).", "Our DFT code, r²SCAN single point (6 atoms, 243 k-points): 3 s on 4 vCPUs (AMD EPYC 9R45).", "Our DFT code, HSE06 single point with band energies (6 atoms, 147 k-points, bands at 3 k-points): 15 s on 16 vCPUs (AMD EPYC).", "Our DFT code, r²SCAN single point with band energies (6 atoms, 400 k-points, bands at 4 k-points): 3 s on 4 vCPUs (AMD EPYC 9R45).", "Our DFT code, r²SCAN DFPT Γ-point phonons, permittivity and Born charges with their ground state (6 atoms, 243 k-points, further k-points of its own for the field's response): 12 s on 4 vCPUs (AMD EPYC 9R45).", "pydefect, finite-size charge corrections, 19 runs: 2 to 3 s each on 4 vCPUs (AMD EPYC), summing to 46 s.", "Its runs, timed or not, include those on the perfect crystal, and the semilocal search for the defect's structures."]}}